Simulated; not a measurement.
{"formula": "SiC", "space_group": "F-43m", "property": "the electronic and static permittivities, Born charges and optical vibrations at Γ", "method": {"name": "the dielectric response, starting from the crystal as relaxed in HSE06+D3", "program": "our DFT code", "run_in": "HSE06+D3", "as_run": ["Our DFT code calculated the response to a field and the vibrations at Γ by perturbation theory in HSE06+D3, for the relaxed crystal."], "by_quantity": ["birefringence: HSE06+D3, of the electrons alone, at long wavelengths; in size", "refractive index: HSE06+D3, of the electrons alone, at long wavelengths"], "in_general": "Perturbation theory gives the electronic permittivity and, except in most magnets, the Born charges. Where it can't take the ground state's functional, another stands in. Harmonic vibrations give the ions' part. Against measurements, r²SCAN's electronic permittivity was typically 5% off (HSE06's 2%), at worst 31% high or 66% low, and the top frequency 3%. Across 120 crystals, r²SCAN's static permittivity was typically 4% off below 20, and 21% above. Our DFT code gives the electrons' response and force constants. A repeat uses VASP. Our own scripts take slopes where runs give only forces or Berry phases, impose symmetry and sum rules, find the modes, and apply Gonze and Lee's formulas."}, "notes": ["Our DFT code calculated the response to a field and the vibrations at Γ by perturbation theory in HSE06+D3, for the relaxed crystal."], "values": {"electronic_permittivity": 6.32, "static_permittivity": 9.5, "refractive_index": 2.515, "birefringence": 0, "lowest_optical_vibration_at_Γ_in_cm⁻¹": 831, "highest_vibration_at_Γ_without_the_longitudinal_shift_in_cm⁻¹": 831, "highest_vibration_at_Γ_with_the_longitudinal_shift_in_cm⁻¹": 1018}, "structure": {"cell": {"a": 4.317}, "sites": [["Si", "4a", 0, 0, 0], ["C", "4c", 0.25, 0.25, 0.25]], "relaxed_in": "HSE06+D3", "starting_structure": "a measured one from the Crystallography Open Database"}, "notes_on_the_results": {"notes": ["Electronic permittivity ε∞, with the ions held: 6.32. Well below the gap and above the vibrations, the mean gives a refractive index of 2.515.", "Born charges in e, as means over directions: Si +2.75, C −2.75.", "Static permittivity, with the ions free and the cell held: 9.50. The ions' part comes from the vibration at 831 cm⁻¹, whose kinetic energy is 70% C and 30% Si.", "Optical vibrations at Γ, without the longitudinal shift, in cm⁻¹: 831* (×3). Those marked * are infrared-active. With the field that a long polar wave brings, the highest frequency in any direction is 1018 cm⁻¹."]}, "run_times": {"this_calculation": ["Our DFT code, HSE06+D3 DFPT Γ-point phonons with their ground state (2 atoms, 432 k-points): 9 s on 16 vCPUs (Intel Xeon).", "Our DFT code, HSE06 single point (2 atoms, 5×5×5 k-mesh): 2 s on 16 vCPUs (Intel Xeon).", "Our DFT code, HSE06 DFPT permittivity and Born charges with their ground state (2 atoms, 5×5×5 k-mesh, 6×6×6 k-mesh for the field's response in a reduced basis, 4×4×4 k-mesh for the exact exchange in that response): 9 s on 16 vCPUs (AMD EPYC).", "Together these used 5.3 vCPU-minutes."]}}